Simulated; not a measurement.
{"formula": "BaIr2As2", "space_group": "I4/mmm", "property": "relaxed structure and formation energy", "method": {"name": "r²SCAN", "program": "our DFT code", "known_error": "On compounds other than oxides and halides in our tests, it missed measured formation enthalpies by 0.06 eV per atom and volumes by 1.6% on average. Its competing phases and elements may have used any of our builds. Put on one zero, their energies agreed within 0.13 meV per atom in nine of ten, but about one magnetic run in fifty ended in another state."}, "notes": ["A learned potential took the relaxation's first steps, and DFT finished it. No distortion of lower symmetry was looked for, except any that an order of spins or orbitals brings, so the crystal may be unstable against one.", "The values with spin–orbit coupling rest on a further run, with no atom moved. All the others leave it out. In our tests on six compounds, our DFT code and VASP differed by 0.01 eV per atom on average in the coupling's effect on the formation energy.", "The hull is built from a list of measured and predicted phases of these elements, in the same method. Most of those were relaxed by a learned potential and then loosely by DFT, which in a few left the potential's cell as it was.", "In our tests the cohesive energies of 22 transition metals missed by 0.4 eV per atom on average, and a compound carries its elements' errors in proportion.", "The states at the Fermi level are averaged over about 0.1 eV.", "The formation energy is relative to bcc Ba, fcc Ir and black As (not its usual form).", "Our list of phases has no other structure of this formula, so none was compared."], "values": {"formation_energy_eV_per_atom": -0.754, "energy_above_hull_meV_per_atom": 0, "cohesive_energy_eV_per_atom": 5.16, "band_gap_eV": 0.0, "states_at_fermi_level_per_eV_per_atom": 0.54, "unenhanced_sommerfeld_coefficient_mJ_per_K2_per_mol_of_atoms": 1.27, "density_g_per_cm3": 10.37, "volume_Å3_per_atom": 21.5, "magnetic_order": "none", "formation_energy_with_spin_orbit_eV_per_atom": -0.734, "band_gap_with_spin_orbit_eV": 0.0, "states_at_fermi_level_with_spin_orbit_per_eV_per_atom": 0.55, "dimensions_of_bonding": 3, "is_polar": false, "nearest_neighbours_Å": {"Ir–As": 2.46, "Ba–As": 3.43}, "neighbours": {"Ba": "8 As at 3.43 Å [BaAs₈ cube]", "Ir": "4 As at 2.46 Å and 4 Ir at 2.88 Å [IrAs₄ tetrahedron]", "As": "4 Ir at 2.46 Å and 4 Ba at 3.43 Å"}, "shortest_distances_of_other_pairs_Å": {"Ba–Ir": 3.83}, "lowest_mixture_of_other_formulas": [{"formula": "BaIrAs", "space_group": "P2_13", "share_of_atoms": 0.6, "formation_energy_eV_per_atom": -0.924, "structure_is_by_analogy": true}, {"formula": "IrAs2", "space_group": "P2_1/c", "share_of_atoms": 0.3, "formation_energy_eV_per_atom": -0.555, "structure_is_from": "the Materials Project"}, {"formula": "Ir", "share_of_atoms": 0.1}], "energy_above_that_mixture_meV_per_atom": -33}, "structure": {"cell": {"a": 4.07, "c": 12.981}, "sites": [["Ba", "2a", 0, 0, 0], ["Ir", "4d", 0, 0.5, 0.25], ["As", "4e", 0, 0, 0.3563]], "relaxed_in": "r²SCAN", "before_relaxation": {"source": "a calculated one from the Open Quantum Materials Database", "space_group": "I4/mmm", "cell": {"a": 4.101, "c": 12.853}, "sites": [["Ba", "2a", 0, 0, 0], ["Ir", "4d", 0, 0.5, 0.25], ["As", "4e", 0, 0, 0.3588]]}}, "notes_on_the_results": {"notes": ["Through its 8 As, Ba shares faces with 4 Ba, edges with 4 Ba and 8 Ir, and corners with 16 Ir. Through its 4 As, Ir shares edges with 4 Ba and 4 Ir, and corners with 8 Ba and 4 Ir (Ir–As–Ir 112°).", "The relaxed crystal is itself among the listed phases, one built by analogy with a form of BaRh₂As₂.", "No lower state came from starting with parallel or opposed spins."]}, "run_times": {"relaxation_and_ground_state": ["The learned potential PET-MAD, first guess at the structure, which DFT may not use (5 atoms): 10 s on 4 vCPUs (AMD EPYC).", "Our DFT code, r²SCAN single point, 10 runs: from 7 s (5 atoms, 288 k-points, light settings) to 16 s (10 atoms, 144 k-points, spin-polarised, light settings) on 4 vCPUs (AMD EPYC), summing to 1.9 min.", "Our DFT code, r²SCAN single point (10 atoms, 144 k-points, spin-polarised, light settings): 7 s on 16 vCPUs (AMD EPYC).", "Our DFT code, r²SCAN relaxation (5 atoms, 400 k-points, 6 steps): 16 s on 4 vCPUs (AMD EPYC).", "Our DFT code, r²SCAN single point with band energies (5 atoms, 400 k-points, bands at 184 k-points): 20 s on 4 vCPUs (AMD EPYC).", "Our DFT code, r²SCAN single point with density of states (5 atoms, 147 k-points, 1,176-point k-mesh for the density of states): 13 s on 4 vCPUs (AMD EPYC).", "Our DFT code, r²SCAN+SOC single point with density of states (5 atoms, 147 k-points, 1,176-point k-mesh for the density of states): 13 s on 16 vCPUs (AMD EPYC).", "Together these used 17 vCPU-minutes."]}}